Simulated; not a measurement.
{"material": "amorphous Mo₃₈Si₃₁W₁₈Ni₁₃", "family": "amorphous metals", "design": {"base": "Mo", "second": "Ni", "second_percent": 13, "third": "W", "third_percent": 18, "fourth": "Si", "fourth_percent": 31}, "nominal_atomic_percent": {"Mo": 38.0, "Ni": 13.0, "Si": 31.0, "W": 18.0}, "method": "One cell of this glass, which learned potentials quenched from the melt and DFT then relaxed. One cell's values scatter about the glass's. So fast a quench leaves more disorder than a real glass has, and the composition may really crystallise or unmix. VASP then calculated the cells in r²SCAN at one k-point, without spin. A cell counts as relaxed if no force is over 0.15 eV/Å. For the moduli, our DFT code relaxed the atoms of this cell further, to a tolerance of 0.01 eV/Å, in r²SCAN at one k-point, at VASP's volume and with spin treated as in VASP. No atom moved by more than 0.02 Å. Our DFT code then relaxed the atoms again under each of six strains, at ±1%. A cell gives no moduli if an atom then moves by over 0.15 Å. One k-point is coarse for a metal, so a finer mesh could move the moduli either way. The moduli are Voigt's averages, an upper bound. Neighbours are counted within the mean of their solid-angle shells, and their means are over the atoms. The mean bond length averages each kind of bond's median. The formation energy is from the elements' crystals and molecules, whose runs had their own cutoff and k-meshes, with no correction.", "check_against_measurements": {"summary": "Against measurements on amorphous metals, this method's mean error, and its root-mean-square error in a change, were: density 3% high and 9% (31 cases); Young's modulus 9% low and 17% (58 cases, and 2 with no value). Over amorphous materials of all sorts, they were 1% high and 2% for 50 bond lengths, and 1% high and 13% for 53 coordination numbers. No formation energy or thermal conductivity was compared. Magnetisations were compared almost only for alloys rich in Fe, Co and Ni. The spins start parallel, so a dilute alloy can keep a moment here and really be no ferromagnet, as Co₄₅Y₅₅ did, with 0.12 T. Moduli for which DFT relaxed the atoms under strain, as here, weren't compared with measurements. In those that were, a learned potential proposed how the atoms shift, which relaxes them less fully, and so gives stiffer values. So this record's method is probably further below measured moduli, on average, than that comparison shows.", "properties": {"density": {"bar": "missed, with an error in a change of 9%, against a bar of 5.5% and 80% for predicting no change", "least_change_taken_as_resolved": "10%"}, "Young's modulus": {"bar": "unchecked", "least_change_taken_as_resolved": "22%"}}}, "atoms_in_the_cell": {"Mo": 38, "Ni": 13, "Si": 31, "W": 18}, "density_g_per_cm3": 9.936, "youngs_modulus_gpa": 187.628, "mean_coordination": 12.2, "mean_bond_length_angstrom": 2.727, "formation_energy_ev_per_atom": -0.069, "bulk_modulus_gpa": 222.452, "shear_modulus_gpa": 69.01, "failures": [], "structure_from_the_learned_potential": {"cubic_cell_side_angstrom": 11.277, "positions_angstrom": {"Mo": [[9.929, 9.319, 6.34], [2.248, 6.271, 10.025], [0.525, 9.752, 1.778], [3.288, 10.378, 1.067], [4.013, 2.681, 5.349], [5.604, 6.291, 3.409], [9.7, 3.674, 2.261], [3.215, 0.193, 4.145], [7.18, 11.15, 6.24], [5.337, 1.17, 11.188], [1.93, 7.415, 1.391], [8.063, 2.228, 4.301], [3.821, 2.075, 2.257], [1.849, 8.283, 8.285], [6.414, 6.639, 0.658], [8.162, 6.698, 5.292], [6.839, 4.414, 5.591], [5.249, 2.95, 9.524], [0.486, 0.249, 11.178], [10.481, 7.184, 7.632], [7.612, 8.609, 7.326], [7.348, 2.009, 1.804], [10.845, 0.516, 6.821], [0.614, 10.804, 4.444], [3.909, 6.745, 7.677], [5.504, 4.143, 1.187], [9.823, 9.16, 3.715], [11.27, 10.029, 8.956], [9.751, 4.471, 4.989], [0.736, 5.234, 3.23], [5.218, 9.479, 3.816], [8.762, 2.374, 6.788], [3.25, 4.632, 2.854], [0.809, 2.937, 1.465], [6.373, 9.494, 0.846], [4.012, 8.193, 10.475], [3.036, 10.793, 9.512], [7.567, 3.788, 11.059]], "Ni": [[2.554, 9.247, 3.274], [7.501, 1.643, 9.122], [5.332, 0.595, 8.411], [10.068, 1.301, 9.308], [10.769, 7.036, 5.12], [8.473, 8.077, 0.015], [1.922, 2.741, 3.891], [5.716, 1.06, 4.173], [7.218, 4.053, 8.329], [4.948, 4.274, 7.32], [1.455, 5.38, 7.621], [10.233, 4.425, 11.068], [10.404, 7.598, 1.628]], "Si": [[9.251, 3.39, 9.179], [5.566, 10.263, 9.931], [3.157, 4.36, 8.695], [3.928, 6.049, 0.715], [0.979, 5.231, 0.663], [1.093, 1.091, 8.756], [4.417, 8.128, 1.87], [6.144, 2.251, 7.007], [11.053, 5.277, 9.111], [6.577, 6.176, 7.564], [5.675, 3.369, 3.574], [4.314, 5.176, 5.33], [9.229, 9.731, 1.291], [9.003, 5.037, 7.252], [1.527, 7.012, 6.071], [9.138, 8.706, 9.255], [1.515, 0.755, 2.371], [8.733, 11.014, 8.301], [8.915, 5.947, 0.86], [1.684, 1.676, 5.883], [2.671, 1.384, 11.272], [4.631, 0.267, 6.211], [1.148, 4.359, 5.485], [1.609, 9.099, 10.761], [3.198, 9.039, 5.554], [9.69, 6.3, 3.265], [0.732, 7.912, 3.532], [5.334, 0.127, 2.174], [7.529, 9.081, 4.859], [9.845, 2.122, 0.192], [9.365, 0.144, 4.856]], "W": [[8.474, 6.065, 9.565], [7.738, 7.874, 2.557], [11.212, 3.156, 7.369], [3.163, 6.993, 4.064], [7.631, 10.839, 3.08], [5.283, 5.543, 9.755], [7.609, 4.865, 2.85], [4.646, 9.329, 7.721], [7.97, 0.278, 11.271], [1.06, 3.264, 9.929], [3.302, 2.042, 7.83], [10.84, 2.249, 4.416], [3.297, 3.742, 11.201], [5.493, 7.714, 5.727], [10.983, 7.404, 10.454], [10.021, 0.688, 2.351], [6.525, 7.96, 9.545], [2.095, 10.705, 7.044]]}}, "structure_relaxed_by_dft": {"cubic_cell_side_angstrom": 11.281, "positions_angstrom": {"Mo": [[9.64, 9.306, 6.447], [2.149, 6.217, 10.011], [0.5, 9.746, 1.74], [3.342, 10.378, 1.092], [4.034, 2.706, 5.336], [5.578, 6.271, 3.37], [9.738, 3.656, 2.28], [3.219, 0.139, 4.13], [7.213, 0.226, 6.055], [5.259, 1.128, 11.12], [1.87, 7.355, 1.362], [8.095, 2.241, 4.212], [3.885, 2.106, 2.278], [1.868, 8.257, 8.341], [6.422, 6.61, 0.586], [8.126, 6.769, 5.345], [6.883, 4.464, 5.545], [5.37, 2.971, 9.552], [0.543, 0.268, 11.224], [10.731, 7.278, 7.673], [7.095, 9.285, 7.445], [7.326, 2.014, 1.786], [10.886, 0.46, 6.825], [0.694, 10.789, 4.48], [3.905, 6.713, 7.65], [5.539, 4.136, 1.162], [9.77, 9.14, 3.785], [11.198, 9.986, 9.004], [9.705, 4.486, 4.964], [0.711, 5.303, 3.199], [5.208, 9.45, 3.715], [8.752, 2.35, 6.765], [3.218, 4.656, 2.852], [0.786, 2.84, 1.494], [6.35, 9.472, 0.847], [4.043, 8.14, 10.51], [3.035, 10.837, 9.513], [7.637, 3.839, 11.063]], "Ni": [[2.53, 9.196, 3.199], [7.557, 1.689, 9.247], [5.521, 0.452, 8.328], [10.106, 1.275, 9.365], [10.727, 7.071, 5.216], [8.512, 8.134, 11.234], [1.922, 2.757, 3.911], [5.67, 1.059, 4.206], [7.306, 4.056, 8.28], [5.004, 4.28, 7.297], [1.458, 5.312, 7.602], [10.291, 4.35, 11.102], [10.373, 7.603, 1.609]], "Si": [[9.312, 3.38, 9.171], [5.548, 10.205, 9.916], [3.187, 4.322, 8.637], [3.889, 6.004, 0.708], [1.109, 5.088, 0.693], [1.077, 1.064, 8.763], [4.371, 8.082, 1.847], [6.101, 2.311, 7.095], [11.047, 5.246, 9.131], [6.688, 6.227, 7.602], [5.699, 3.382, 3.571], [4.329, 5.181, 5.327], [9.23, 9.708, 1.322], [9.141, 5.084, 7.27], [1.562, 6.99, 6.101], [9.03, 8.598, 8.994], [1.568, 0.695, 2.379], [8.738, 11.136, 8.267], [8.968, 5.966, 0.857], [1.761, 1.667, 5.933], [2.676, 1.375, 0.079], [4.544, 0.295, 6.248], [1.059, 4.385, 5.462], [1.644, 9.105, 10.777], [3.239, 9.083, 5.453], [9.684, 6.36, 3.31], [0.68, 7.936, 3.555], [5.37, 0.172, 2.158], [7.466, 9.152, 4.929], [9.801, 2.064, 0.236], [9.431, 0.153, 4.852]], "W": [[8.542, 6.029, 9.603], [7.67, 7.855, 2.572], [11.24, 3.134, 7.371], [3.105, 6.97, 4.113], [7.638, 10.83, 3.062], [5.232, 5.544, 9.718], [7.625, 4.911, 2.831], [4.436, 9.263, 7.748], [7.917, 0.202, 0.012], [1.111, 3.286, 9.908], [3.369, 1.958, 7.941], [10.894, 2.237, 4.5], [3.362, 3.675, 11.156], [5.481, 7.72, 5.686], [10.972, 7.463, 10.443], [10.082, 0.659, 2.387], [6.574, 7.943, 9.555], [2.057, 10.629, 7.04]]}}, "run_times": ["tight r²SCAN relaxation in our DFT code, 6 runs (100 atoms): 26 to 75 s each on 16 vCPUs (AMD EPYC, Intel Xeon).", "r²SCAN relaxations in our DFT code at a strain of each sign, 36 runs (100 atoms): 56 to 215 s each on 16 vCPUs (AMD EPYC, Intel Xeon)."]}